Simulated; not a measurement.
{"material": "amorphous Sc₀.₈Nb₀.₂O₁.₇ on GaN", "family": "amorphous insulators on GaN and silicon carbide", "design": {"channel": "GaN", "host": "Sc", "guest": "Nb", "share": 0.2, "nitrogen": 0}, "what": "one cell of amorphous Sc₀.₈Nb₀.₂O₁.₇", "formula": "Nb8Sc32O68", "method": "Quenched from the melt with the learned potential PET-MAD, which also gave the vibrations, and relaxed with its cell in r²SCAN (our DFT code). The gap with vibrations is from one snapshot, so its difference from the gap at rest is noisy. A gap is at Γ. It passes over one filled level for every 20 anions, and up to as many empty ones that are spread over fewer than ten atoms. Our DFT code is version 0.2.0, and VASP is version 6.6.1, in our patched build r10. PET-MAD gives forces in two ways, as the gradient of its energy and by a quicker direct prediction, which needn't agree with it. This cell was quenched with the gradient, and the glasses in the method's own check against measurements with the direct forces. The optical permittivity is from r²SCAN in VASP.", "check_against_measurements": {"summary": "Barriers for holes were compared with 18 photoemission values from three groups, mostly of simple oxides on GaN. A change of insulator within one group's values was 0.63 eV off, against 1.03 eV for predicting no change, but among the metal oxides alone it was hardly better than predicting no change. Barriers for electrons failed the same check (1.6 eV off, no better than no change), and oxynitrides, the interface's own dipole and the other properties are unchecked.", "properties": {"barrier for holes": {"bar": "missed, with an error in a change of 0.63 eV, where 0.5 was allowed and predicting no change gives 1.03", "least_change_taken_as_resolved": "0.65 eV"}}, "failed": {"barrier for electrons": "an error in a change of 1.63 eV, against a bar of 0.50 and 1.60 for predicting no change"}}, "known_limit": "Against 12 measured cases on GaN and SiC, ten of this method's conduction edges were within about 0.8 eV, as often high as low. MgO's was about 3 eV too low, and that of an oxide of Al and Ti 1.5 eV too high. So a change in the barrier for electrons between insulators was no better than predicting none.", "caveats": ["By our own rule, a cell is partly crystallised if its cations' strongest Bragg peak is over half a perfect crystal's. Glassy ones have 0.15 to 0.4 of it, and some lie between.", "The hybrid's gaps of these glasses can miss those of real films by about 2 eV either way. Silica's is 9.9 eV against a measured 8.9 (Afanas'ev and Stesmans, 2000), and MgO's barriers on GaN are 2.3 eV for holes and 0.1 for electrons, against a measured 1.2 and 2.8 (Supardan and colleagues, 2019)."], "quench_ps": 13.8, "partly_crystallised": false, "density_g_cm3": 3.788, "optical_permittivity_zz": 4.278, "gap_ev": {"r2scan": 3.823, "hse06": 4.928, "dielectric_dependent_pbe0": 5.547, "dielectric_dependent_pbe0_with_vibrations": 5.333}, "cations": {"Nb": {"anions_around": 5.625, "median_bond_angstrom": 1.963}, "Sc": {"anions_around": 5.656, "median_bond_angstrom": 2.098}}, "largest_force_left_ev_angstrom": 0.023, "structure_from_learned_potential": {"lattice_angstrom": [[11.304, 0.0, 0.0], [0.0, 11.304, 0.0], [0.0, 0.0, 11.304]], "sites_fractional": [["Sc", 0.5793, 0.9834, 0.2322], ["Nb", 0.9157, 0.9877, 0.1536], ["Sc", 0.3795, 0.4842, 0.1642], ["O", 0.2603, 0.3587, 0.1924], ["Sc", 0.822, 0.2533, 0.2157], ["O", 0.6318, 0.937, 0.7553], ["Sc", 0.6509, 0.7763, 0.0433], ["Sc", 0.4658, 0.9295, 0.7152], ["O", 0.436, 0.0963, 0.286], ["O", 0.8898, 0.2205, 0.7798], ["O", 0.9893, 0.5447, 0.1264], ["Sc", 0.4516, 0.8256, 0.4673], ["O", 0.9704, 0.962, 0.9987], ["O", 0.5782, 0.2913, 0.7041], ["O", 0.2256, 0.2594, 0.4477], ["O", 0.3373, 0.1894, 0.6516], ["Sc", 0.8193, 0.0616, 0.4378], ["O", 0.442, 0.0681, 0.8362], ["Nb", 0.1014, 0.4235, 0.1975], ["Sc", 0.6509, 0.2787, 0.5392], ["Nb", 0.8199, 0.568, 0.1949], ["Sc", 0.0957, 0.18, 0.3523], ["O", 0.6797, 0.4567, 0.8733], ["O", 0.206, 0.0313, 0.3809], ["Sc", 0.3948, 0.6339, 0.9337], ["O", 0.8932, 0.1522, 0.0799], ["O", 0.2262, 0.5933, 0.8186], ["Sc", 0.6032, 0.0978, 0.9799], ["Sc", 0.2142, 0.6437, 0.4348], ["O", 0.6089, 0.4742, 0.5194], ["O", 0.7571, 0.0854, 0.9045], ["O", 0.7126, 0.7502, 0.8659], ["O", 0.5372, 0.404, 0.2277], ["O", 0.3109, 0.298, 0.881], ["O", 0.2642, 0.6138, 0.0841], ["Sc", 0.9454, 0.7676, 0.5697], ["O", 0.091, 0.1791, 0.9241], ["Sc", 0.6103, 0.3941, 0.0201], ["O", 0.7701, 0.4994, 0.3438], ["Sc", 0.0464, 0.8536, 0.8645], ["Sc", 0.0786, 0.7079, 0.1765], ["O", 0.6437, 0.1538, 0.1547], ["O", 0.7585, 0.7197, 0.5021], ["O", 0.7665, 0.6286, 0.0461], ["O", 0.9698, 0.5294, 0.8451], ["Sc", 0.5833, 0.4759, 0.7178], ["Sc", 0.5824, 0.5359, 0.3447], ["O", 0.9199, 0.8998, 0.4331], ["O", 0.4669, 0.8558, 0.2936], ["O", 0.9195, 0.0965, 0.2896], ["O", 0.6868, 0.9563, 0.3747], ["Sc", 0.7789, 0.0327, 0.736], ["O", 0.9528, 0.5877, 0.5618], ["O", 0.039, 0.8919, 0.2099], ["O", 0.1544, 0.1502, 0.183], ["O", 0.4181, 0.6001, 0.2985], ["O", 0.1963, 0.9516, 0.8721], ["O", 0.8172, 0.3685, 0.5794], ["O", 0.5416, 0.2566, 0.9353], ["O", 0.1388, 0.5491, 0.2975], ["O", 0.7609, 0.1345, 0.5911], ["Sc", 0.357, 0.128, 0.4733], ["O", 0.3899, 0.4142, 0.6855], ["O", 0.063, 0.7326, 0.9987], ["Sc", 0.3696, 0.746, 0.1925], ["Sc", 0.8004, 0.5806, 0.8724], ["Sc", 0.2847, 0.036, 0.2061], ["O", 0.2137, 0.7701, 0.2951], ["O", 0.4833, 0.6083, 0.7794], ["O", 0.9819, 0.1622, 0.5059], ["O", 0.6773, 0.6754, 0.2469], ["O", 0.7746, 0.4039, 0.1297], ["O", 0.3543, 0.6963, 0.5296], ["Nb", 0.4282, 0.2454, 0.7854], ["Sc", 0.3396, 0.5871, 0.6762], ["Sc", 0.2404, 0.3432, 0.6005], ["Sc", 0.552, 0.2378, 0.291], ["O", 0.8193, 0.8699, 0.6592], ["O", 0.4995, 0.2356, 0.4603], ["O", 0.7782, 0.8963, 0.1625], ["O", 0.7224, 0.2274, 0.3665], ["O", 0.0671, 0.3544, 0.6605], ["O", 0.0222, 0.7415, 0.7316], ["O", 0.4055, 0.9706, 0.5505], ["O", 0.9131, 0.6954, 0.2685], ["O", 0.9537, 0.0013, 0.7896], ["Sc", 0.0993, 0.8898, 0.3818], ["Nb", 0.9435, 0.1204, 0.9136], ["Nb", 0.3354, 0.9568, 0.9488], ["Sc", 0.7887, 0.5419, 0.5223], ["O", 0.4577, 0.4813, 0.0075], ["O", 0.9937, 0.3249, 0.2753], ["O", 0.4039, 0.8318, 0.8551], ["O", 0.297, 0.8865, 0.0963], ["O", 0.4924, 0.7103, 0.0613], ["O", 0.3398, 0.1037, 0.0437], ["Sc", 0.1073, 0.5633, 0.9552], ["Nb", 0.6919, 0.7731, 0.6952], ["O", 0.7305, 0.5998, 0.697], ["O", 0.1111, 0.7687, 0.5037], ["Nb", 0.9336, 0.265, 0.6273], ["Sc", 0.2188, 0.2423, 0.0286], ["Sc", 0.0616, 0.5633, 0.6948], ["Sc", 0.7793, 0.8007, 0.3455], ["O", 0.2031, 0.5216, 0.5735], ["O", 0.1151, 0.3954, 0.0293], ["O", 0.5492, 0.7904, 0.6128], ["O", 0.5625, 0.9401, 0.0573]]}, "structure_after_r2scan": {"lattice_angstrom": [[11.004, -0.013, 0.007], [-0.013, 11.465, -0.017], [0.007, -0.017, 11.361]], "sites_fractional": [["Sc", 0.5803, 0.9846, 0.23], ["Nb", 0.9106, 0.9854, 0.1539], ["Sc", 0.3744, 0.4862, 0.1665], ["O", 0.2591, 0.3548, 0.1892], ["Sc", 0.8178, 0.2483, 0.2153], ["O", 0.6349, 0.9328, 0.763], ["Sc", 0.6511, 0.7872, 0.0312], ["Sc", 0.4663, 0.9329, 0.7158], ["O", 0.4363, 0.0966, 0.2891], ["O", 0.8976, 0.2091, 0.7734], ["O", 0.9837, 0.5425, 0.1269], ["Sc", 0.4638, 0.8336, 0.4646], ["O", 0.9665, 0.9587, 0.0002], ["O", 0.5807, 0.2911, 0.7068], ["O", 0.2241, 0.2584, 0.4448], ["O", 0.3351, 0.1939, 0.651], ["Sc", 0.8154, 0.0559, 0.4406], ["O", 0.4456, 0.0728, 0.8347], ["Nb", 0.0961, 0.4219, 0.1961], ["Sc", 0.6503, 0.2779, 0.54], ["Nb", 0.8121, 0.5666, 0.1983], ["Sc", 0.0934, 0.1784, 0.3501], ["O", 0.6846, 0.4585, 0.8742], ["O", 0.2046, 0.0309, 0.3788], ["Sc", 0.3963, 0.6323, 0.9321], ["O", 0.8938, 0.147, 0.0812], ["O", 0.2309, 0.5963, 0.8169], ["Sc", 0.5976, 0.1049, 0.9817], ["Sc", 0.2247, 0.6429, 0.4269], ["O", 0.6077, 0.4748, 0.5259], ["O", 0.7548, 0.0905, 0.9029], ["O", 0.7272, 0.7545, 0.8668], ["O", 0.5319, 0.4068, 0.2344], ["O", 0.3105, 0.301, 0.8809], ["O", 0.2594, 0.6153, 0.0817], ["Sc", 0.9513, 0.7658, 0.5681], ["O", 0.0933, 0.1751, 0.9261], ["Sc", 0.6134, 0.3995, 0.0207], ["O", 0.7696, 0.4969, 0.3475], ["Sc", 0.0442, 0.8493, 0.8651], ["Sc", 0.0758, 0.7066, 0.1719], ["O", 0.6448, 0.1534, 0.1571], ["O", 0.7588, 0.7168, 0.5062], ["O", 0.7513, 0.6272, 0.0527], ["O", 0.973, 0.5284, 0.8425], ["Sc", 0.5869, 0.4749, 0.7203], ["Sc", 0.5755, 0.5349, 0.3535], ["O", 0.919, 0.8967, 0.4313], ["O", 0.4612, 0.8615, 0.2893], ["O", 0.9133, 0.0917, 0.2897], ["O", 0.6778, 0.9488, 0.3805], ["Sc", 0.7795, 0.0327, 0.7347], ["O", 0.9599, 0.5885, 0.5579], ["O", 0.0359, 0.8909, 0.2075], ["O", 0.1529, 0.1472, 0.1814], ["O", 0.4083, 0.6024, 0.2996], ["O", 0.1972, 0.9484, 0.8753], ["O", 0.8188, 0.3677, 0.5816], ["O", 0.5424, 0.2629, 0.9386], ["O", 0.1428, 0.5429, 0.2951], ["O", 0.7542, 0.1316, 0.5899], ["Sc", 0.3539, 0.1269, 0.4736], ["O", 0.3948, 0.4211, 0.6873], ["O", 0.0534, 0.7275, 0.996], ["Sc", 0.3705, 0.7468, 0.1903], ["Sc", 0.8036, 0.5854, 0.8763], ["Sc", 0.2843, 0.0344, 0.2058], ["O", 0.2099, 0.7669, 0.2893], ["O", 0.491, 0.6125, 0.7806], ["O", 0.9806, 0.1595, 0.5053], ["O", 0.6687, 0.6694, 0.2628], ["O", 0.7723, 0.402, 0.1333], ["O", 0.3674, 0.699, 0.5213], ["Nb", 0.4284, 0.2444, 0.7861], ["Sc", 0.3478, 0.594, 0.6719], ["Sc", 0.2497, 0.3497, 0.5929], ["Sc", 0.5467, 0.2399, 0.2924], ["O", 0.8209, 0.8734, 0.6522], ["O", 0.4929, 0.2427, 0.4606], ["O", 0.7661, 0.8952, 0.1636], ["O", 0.7188, 0.2253, 0.3685], ["O", 0.0736, 0.3561, 0.6567], ["O", 0.0234, 0.7398, 0.7298], ["O", 0.4091, 0.9732, 0.5491], ["O", 0.9098, 0.6945, 0.2669], ["O", 0.9531, 0.994, 0.7934], ["Sc", 0.1005, 0.8868, 0.3792], ["Nb", 0.9432, 0.1141, 0.9152], ["Nb", 0.34, 0.9553, 0.9529], ["Sc", 0.7917, 0.5404, 0.525], ["O", 0.4576, 0.4864, 0.0115], ["O", 0.9903, 0.3204, 0.2749], ["O", 0.4083, 0.8357, 0.8541], ["O", 0.2928, 0.8864, 0.0967], ["O", 0.4926, 0.7165, 0.0568], ["O", 0.3452, 0.1027, 0.0445], ["Sc", 0.1099, 0.5606, 0.955], ["Nb", 0.6964, 0.7732, 0.695], ["O", 0.737, 0.602, 0.7004], ["O", 0.1192, 0.7688, 0.5002], ["Nb", 0.9389, 0.2642, 0.6259], ["Sc", 0.221, 0.2427, 0.03], ["Sc", 0.0666, 0.564, 0.6939], ["Sc", 0.7755, 0.7959, 0.3488], ["O", 0.2111, 0.5263, 0.5694], ["O", 0.1132, 0.3949, 0.0286], ["O", 0.5502, 0.7951, 0.617], ["O", 0.5528, 0.9462, 0.0523]]}, "run_times": ["r²SCAN and HSE06 on the channel's crystal in our DFT code (4 atoms): 11 s on 16 vCPUs (Intel Xeon).", "melt and quench of the insulator on the channel with PET-MAD, 10 runs (285 atoms): 665 to 1,555 s each on 16 vCPUs (AMD EPYC, Intel Xeon).", "r²SCAN relaxation of the stack in our DFT code, 10 runs (375 atoms): 385 to 1,239 s each on 16 vCPUs (AMD EPYC, Intel Xeon).", "melt, quench and vibrations of the glass with PET-MAD, on its energy's gradient, 6 runs (108 atoms): 3,341 to 3,578 s each on 4 vCPUs (AMD EPYC).", "r²SCAN relaxation of the glass in our DFT code, 6 runs (108 atoms): 97 to 418 s each on 16 vCPUs (AMD EPYC, Intel Xeon).", "levels of the glass in our DFT code, once with HSE06 and twice with dielectric-dependent PBE0, 6 runs (108 atoms): 257 to 333 s each on 16 vCPUs (AMD EPYC)."]}